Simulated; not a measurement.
{"formula": "NaNi4(CO3)3(OH)3·3H2O", "space_group": "P6_3", "property": "electric field gradients and quadrupole couplings", "method": {"name": "r²SCAN+U+rVV10 (U = 2.4 eV on Ni)", "program": "our DFT code", "known_error": "In our tests on 74 crystals, none a known magnet or with a U, 83 quadrupole couplings lay typically 10% from the measured ones, but small ones can be far off, and in four salts with nearly degenerate d orbitals Fe's Mössbauer splittings were mostly 1.6 to 3 times too large."}, "notes": ["The gradients are for atoms at rest. Vzz is the tensor's principal value of largest size. A coupling is the size of eQVzz/h, for the isotope's tabulated quadrupole moment Q (Stone, IAEA, INDC(NDS)-0833, 2021). A site's number counts its element's sites in the structure's order.", "The gradients are those of the magnetic state, whose order, uneven filling of the orbitals or slight distortion can give a site a gradient or an asymmetry that the structure's symmetry forbids. Where it makes a site's atoms differ, the largest is given. An NQR line leaves out the hyperfine field of that order, which would split it.", "Our tests had no ²H. Where water or a CH₃, NH₃ or NH₄ group turns, a measured coupling is an average, and can be far smaller.", "The remaining notes are on the crystal's structure and ground state.", "In our tests on oxides of divalent Mn or Ni, the gap in r²SCAN with a U was mostly too narrow, by up to 1.8 eV.", "r²SCAN+U+rVV10 can choose the wrong magnetic order, or give one to a crystal that really has none."], "caution": "Some of these results are doubtful; see the notes after them.", "structure": {"cell": {"a": 10.271, "c": 6.052}, "sites": [["Na", "2a", 0, 0, -0.0029], ["Ni", "2b", "1/3", "2/3", 0.2364], ["Ni", "6c", 0.0024, 0.4878, 0.1247], ["H", "6c", 0.0283, 0.2396, 0.2193], ["H", "6c", 0.083, 0.8048, 0.2434], ["H", "6c", 0.1628, 0.4437, 0.4415], ["C", "6c", 0.2175, 0.7816, 0.8669], ["O", "6c", 0.086, 0.4217, 0.8662], ["O", "6c", 0.0923, 0.1965, 0.2492], ["O", "6c", 0.139, 0.5187, 0.3892], ["O", "6c", 0.1369, 0.7343, 0.6934], ["O", "6c", 0.1823, 0.702, 0.0453]], "relaxed_in": "r²SCAN+U+rVV10 (U = 2.4 eV on Ni)", "starting_structure": "a measured one from the Crystallography Open Database"}, "values": {"sites": {"Na": {"Vzz_1e21_V_per_m2": -0.47, "asymmetry": 0.0, "Vzz_axis": "along c", "isotope": "23Na", "quadrupole_coupling_size_MHz": 1.19, "highest_NQR_line_MHz": 0.596}, "Ni1": {"Vzz_1e21_V_per_m2": 0.033, "asymmetry": 0.0, "isotope": "61Ni", "quadrupole_coupling_size_MHz": 0.129, "highest_NQR_line_MHz": 0.064}, "Ni2": {"Vzz_1e21_V_per_m2": -4.4, "asymmetry": 0.65, "isotope": "61Ni", "quadrupole_coupling_size_MHz": 17.2, "highest_NQR_line_MHz": 9.2}, "H1": {"Vzz_1e21_V_per_m2": 3.69, "asymmetry": 0.12, "isotope": "2H", "quadrupole_coupling_size_MHz": 0.255, "highest_NQR_line_MHz": 0.199}, "H2": {"Vzz_1e21_V_per_m2": 4.06, "asymmetry": 0.1, "isotope": "2H", "quadrupole_coupling_size_MHz": 0.281, "highest_NQR_line_MHz": 0.218}, "H3": {"Vzz_1e21_V_per_m2": 3.98, "asymmetry": 0.05, "isotope": "2H", "quadrupole_coupling_size_MHz": 0.275, "highest_NQR_line_MHz": 0.21}, "C": {"Vzz_1e21_V_per_m2": 2.79, "asymmetry": 0.18}, "O1": {"Vzz_1e21_V_per_m2": 12.2, "asymmetry": 0.59, "isotope": "17O", "quadrupole_coupling_size_MHz": 7.56, "highest_NQR_line_MHz": 2.14}, "O2": {"Vzz_1e21_V_per_m2": -14.1, "asymmetry": 0.89, "isotope": "17O", "quadrupole_coupling_size_MHz": 8.72, "highest_NQR_line_MHz": 2.35}, "O3": {"Vzz_1e21_V_per_m2": 9.89, "asymmetry": 0.49, "isotope": "17O", "quadrupole_coupling_size_MHz": 6.12, "highest_NQR_line_MHz": 1.76}, "O4": {"Vzz_1e21_V_per_m2": 11.6, "asymmetry": 0.88, "isotope": "17O", "quadrupole_coupling_size_MHz": 7.2, "highest_NQR_line_MHz": 1.94}, "O5": {"Vzz_1e21_V_per_m2": 12.7, "asymmetry": 0.77, "isotope": "17O", "quadrupole_coupling_size_MHz": 7.86, "highest_NQR_line_MHz": 2.16}}}, "ground_state": {"method": "r²SCAN+U+rVV10", "program": "our DFT code", "energy_above_hull_meV_per_atom": 6, "magnetic_order": "antiferromagnetic"}, "notes_on_the_results": {"notes": ["The gradient at Ni1 and Ni2 is less sure than the known error says. In our repeats of gradients over 0.3 × 10²¹ V/m² that passed our other checks, our DFT code's and VASP's sizes differed by over a quarter at 17 of 48 sites of Ni and 12 of 44 of Ir, against 4% of all others.", "Where the asymmetry is near 1, Vzz's sign and axis say little."]}, "run_times": {"this_property": ["Our DFT code, r²SCAN+U+rVV10 single point with electric field gradients (64 atoms, 96 k-points, spin-polarised): 2.3 min on 16 vCPUs (AMD EPYC)."]}}